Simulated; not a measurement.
{"formula": "CsBaNbO4", "space_group": "P2_1/m", "property": "relaxed structure and formation energy", "method": {"name": "r²SCAN+rVV10", "program": "dft"}, "notes": ["A learned potential took the relaxation's first steps, and DFT finished it. No distortion of lower symmetry was looked for, except any that an order of spins or orbitals brings, so the crystal may be unstable against one.", "The hull is built from a list of measured and predicted phases of these elements, in the same method. Most of those were relaxed by a learned potential and then loosely by DFT, which in a few left the potential's cell as it was.", "In our tests the cohesive energies of 22 transition metals missed by 0.4 eV per atom on average, and a compound carries its elements' errors in proportion.", "A label such as O1 counts that element's sites, in the structure's order.", "The formation energy is relative to bcc Cs, bcc Ba, bcc Nb and O₂ molecules.", "Our list of phases has no other structure of this formula, so none was compared.", "In a wide-gap oxide of Ti, V, Nb, Ta, Mo or W, the gap in r²SCAN+rVV10 is typically 0 to 15% below the measured edge of absorption, by our tests."], "values": {"formation_energy_eV_per_atom": -2.826, "energy_above_hull_meV_per_atom": 109, "cohesive_energy_eV_per_atom": 5.85, "band_gap_eV": 4.91, "gap_is_direct": false, "least_direct_gap_eV": 4.95, "density_g_per_cm3": 4.4, "volume_Å3_per_atom": 23.02, "magnetic_order": "none", "dimensions_of_bonding": 3, "is_polar": false, "nearest_neighbours_Å": {"Nb–O": 1.84, "Ba–O": 2.61, "Cs–O": 3.0}, "neighbours": {"Cs": "8 O at 3.00 to 3.59 Å", "Ba": "8 O (6 at 2.61 to 2.83 and 2 at 3.52 Å) and 2 Nb at 3.43 and 3.47 Å [1 more O at 4.20 Å]", "Nb": "4 O (1 at 1.84, 1 at 1.85 and 2 at 1.86 Å) [NbO₄ tetrahedron, angles 103 to 115°]", "O1": "1 Nb at 1.84 Å, 3 Ba (1 at 2.77 and 2 at 3.52 Å) and 1 Cs at 3.00 Å", "O2": "1 Nb at 1.85 Å, 1 Ba at 2.70 Å and 3 Cs (1 at 3.13 and 2 at 3.33 Å)", "O3": "1 Nb at 1.86 Å, 2 Ba at 2.61 and 2.83 Å and 2 Cs at 3.22 and 3.59 Å"}, "shortest_distances_of_other_pairs_Å": {"Cs–Nb": 3.84, "Cs–Ba": 3.87}, "lowest_mixture_of_other_formulas": [{"formula": "Ba5Nb4O15", "space_group": "P-3m1", "share_of_atoms": 0.49, "formation_energy_eV_per_atom": -3.279, "structure_is_from": "the Materials Project"}, {"formula": "Cs3NbO4", "space_group": "Pnma", "share_of_atoms": 0.381, "formation_energy_eV_per_atom": -2.424, "structure_is_from": "Alexandria"}, {"formula": "Ba6Nb2O11", "space_group": "P1", "share_of_atoms": 0.129, "formation_energy_eV_per_atom": -3.142, "structure_is_by_analogy": true}], "energy_above_that_mixture_meV_per_atom": 109}, "structure": {"cell": {"a": 6.715, "b": 6.341, "c": 7.913, "beta": 106.93}, "sites": [["Cs", "2e", 0.2042, 0.25, 0.4306], ["Ba", "2e", 0.2857, 0.25, 0.9359], ["Nb", "2e", 0.7528, 0.25, 0.8309], ["O", "2e", 0.9366, 0.25, 0.0541], ["O", "2e", 0.9172, 0.25, 0.6796], ["O", "4f", 0.4258, 0.5209, 0.1913]], "relaxed_in": "r²SCAN+rVV10", "before_relaxation": {"source": "a calculated one from the Alexandria database", "space_group": "P2_1/m", "cell": {"a": 6.884, "b": 6.616, "c": 8.238, "beta": 101.05}, "sites": [["Cs", "2e", 0.1737, 0.25, 0.401], ["Ba", "2e", 0.298, 0.25, 0.9338], ["Nb", "2e", 0.7805, 0.25, 0.8467], ["O", "2e", 0.945, 0.25, 0.0549], ["O", "2e", 0.9544, 0.25, 0.6961], ["O", "4f", 0.3924, 0.5258, 0.1695]]}}, "notes_on_the_results": {"notes": ["Through its 8 O, Ba shares edges with 4 Ba and 4 Nb, and corners with 2 Ba. Through its 4 O, Nb shares edges with 4 Ba. That count leaves out Cs.", "No moments survive from a start with parallel spins.", "The band gap is indirect, from a point near k = (0.42, 0, 0.25) to Γ. The least direct gap lies at Γ. Here k is in the reciprocal axes of the conventional cell."], "on_the_method": {"known_error": "On compounds with a large volume per atom in our tests, it missed measured formation enthalpies by 0.06 eV per atom and volumes by 1.7% on average. Its competing phases and elements may have used any of our builds. Put on one zero, their energies agreed within 0.13 meV per atom in nine of ten, but about one magnetic run in fifty ended in another state."}}, "run_times": {"relaxation_and_ground_state": ["The learned potential PET-MAD, first guess at the structure, which DFT may not use (14 atoms): 14 s on 4 vCPUs (Intel Xeon).", "r²SCAN+rVV10 single point (14 atoms, 30 k-points, spin-polarised): 20 s on 4 vCPUs (Intel Xeon).", "r²SCAN+rVV10 single point (14 atoms, 120 k-points): 8 s on 16 vCPUs (Intel Xeon).", "r²SCAN+rVV10 relaxation, 2 runs (14 atoms, 30 k-points): 4 s (2 steps) and 11 s (8 steps) on 16 vCPUs (Intel Xeon).", "r²SCAN+rVV10 single point with band energies (14 atoms, 30 k-points, bands at 76 k-points): 10 s on 16 vCPUs (Intel Xeon).", "r²SCAN+rVV10 single point with band energies (14 atoms, 30 k-points, bands at 20 k-points): 15 s on 4 vCPUs (Intel Xeon).", "Together these used 12 vCPU-minutes."]}}